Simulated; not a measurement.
{"property": "capture of carriers at a defect's level", "host": "α-Al₂O₃", "formula": "Al2O3", "space_group": "R-3c", "defect": "La on a site of Al next to Zr on a site of Al", "symbol": "La_Al–Zr_Al", "level": "(+3/+2)", "series": ["Capture at the levels of La_Al–Zr_Al in α-Al₂O₃", "Capture at the (+3/+2) level of La_Al in α-Al₂O₃, alone and with a neighbouring defect", "Capture at the (+3/+2) level of Zr_Al in α-Al₂O₃, alone and with a neighbouring defect"], "method": "Every value is calculated by DFT, and not measured, in our plane-wave PAW DFT code. Each is under its method's name: the screened hybrid HSE06; DD-r²SCAN, which is r²SCAN with a share of 1/ε∞ = 0.322 of unscreened exact exchange; the middle-range hybrid HISS; or plain r²SCAN, whose gap is too narrow. The cell has 190 sites, on r²SCAN's lattice, with one mean-value k-point and smooth cutoffs centred on 510 eV (HSE06 and HISS) and 540 eV (DD-r²SCAN and r²SCAN). Each charge's start came from a search of many sites, shapes and spins in r²SCAN and HSE06, on an earlier build. HSE06 relaxed those starts. To find two states that a downhill path joins, one charge's structure is then given the other charge and relaxed. Each method relaxed both states at those spins, and followed each along the line through the minima, with closed shells kept unpolarised. Lower electronic states were searched for at both minima's structures, and not at the other points. The points take a looser SCF tolerance than the default, which moved a test's energy by under 0.2 meV. Where the carrier leaves its orbital on the defect, the difference of the two curves is extended as a straight line. Levels have Kumagai and Oba's correction (Phys. Rev. B 89, 195205), and count from that method's own band edges. The ions beyond the cell are added, as a second vibration that a point charge displaces, to the relaxation energies, Huang–Rhys factors, light, barriers and cross-sections. Cross-sections follow Alkauskas, Yan and Van de Walle (Phys. Rev. B 90, 075202), on each method's anharmonic curves. All take HSE06's electron–phonon coupling with the bands within 26 meV of the edge, uncorrected for the cell's charge, and a point charge's Sommerfeld factor at HSE06's harmonic mean mass. That analysis is by our own code. There is no spin–orbit coupling, dispersion term, vibrational entropy or narrowing of the gap by vibrations.", "lab_check": {"result": "This kind missed most of the marks that were set before it was compared with measurements. Only its levels passed. The figures are HSE06's, mostly for Si, Ge and GaN, and no gate oxide or silicon nitride was checked.", "levels": "Passed in HSE06 and DD-r²SCAN, and missed in the other two. 55 of 57 were found, and missed by 0.13 eV on average (10% of the gap), and by up to 0.67. DD-r²SCAN's missed by 0.13, HISS's by 0.18 and r²SCAN's by 0.28. Differences within a host missed by 0.14 eV, which is 90% of their mean size, though those over 0.2 eV had the right sign in 93% of pairs. The only three in oxides (Ga₂O₃ and ZnO) were all about 0.4 eV too shallow (34 to 71% of their depth). HSE06's gaps of GaN and AlN are 8% too narrow, and the other hybrids' 5 to 16% too wide. Oxides' gaps may be further off.", "relaxation_energies": "Missed. 20 were too large by 0.17 eV on average (53% of the measured mean), as an offset and not a factor, and the other hybrids' were larger still. In GaN about 0.07 eV of that comes from how the measured ones are defined. Changes within a host were good to 28%, and those over 0.1 eV had the right sign in 96% of pairs. Ten phonon energies were 37% too low, largely as they leave out the ions beyond the cell.", "light": "Missed. All 16 energies were too low, by 0.45 eV on average (17%; DD-r²SCAN's missed by 12% and HISS's by 11%) and by up to 1.3 in ZnO, though changes over 0.2 eV within a host all had the right sign. Ten widths in GaN were within 11% on average, but their order was unreliable.", "cross_sections": "Missed badly. 30 of 44 got a value. The 16 that release under three times their relaxation energy were off by a median factor of 10, and by up to 10⁵. The other 14 were off by a median factor of about 6,000, and by up to 10¹⁰ or more, nearly all too low, as were all 7 at attractive centres.", "barriers": "Missed. The cross-sections' own had a value for only 11, which missed by 0.02 eV on average, or as much as their size. Of the 16 classical barriers on the curves, 8 were under 0.1 eV, and the rest were 0.12 to 2.3 eV. So a high barrier or a small cross-section here doesn't show that the real capture is slow."}, "known_error": "A random sample, of 69 levels of 25 defects, was repeated in HSE06 in a cell about twice as large, at one k-point. In gaps over 2 eV the levels moved by 0.3% of the gap on average, the relaxation energies by 1.5% of their mean and the barriers by 5% of theirs. In narrower gaps those were 1.3%, 7% and 27%, the last mostly in a few cases. Cross-sections typically moved under twofold, but at worst by over 10⁵ (in Ge). By the later, fuller set of those repeats, about one in nine distances between the minima, and one in seven Huang–Rhys factors, moved by 10% or more. Searching 26 crossings in all coordinates changed their barriers by about 20% of their mean, and lowered 5 by over 0.1 eV. In a small cell, VASP's HSE06 repeated 172 sums of the two relaxation energies to 0.3% of their mean in the wider gaps, and to 0.5% in the narrower. In one more it ended in another electronic state, and was 55% higher. A barrier that rests on an extended curve is rough. Searching 61 defects again, with three times the random moves, found a lower state at 7 of their 183 stable charges (4%).", "definitions": "Q is the mass-weighted distance along the straight line from the higher charge's minimum (x = 0) to the lower's (x = 1). A charge's relaxation energy is its energy at the other's structure above its own minimum. Its phonon energy is from the cell's curvature along Q about that minimum, and its Huang–Rhys factor counts the phonons in its relaxation. A barrier on the curves is the least classical energy at which the two states meet, with the carrier at its band's edge. Tunnelling or a crossing off the line can make a real activation energy far lower, and a repulsive centre's field adds to it. Marcus's is (released − λ)²/4λ, for the mean relaxation energy λ, where the two are within twofold. A capture is inverted if it releases more than the final charge's relaxation energy. Light's energies are vertical ones, between the level and that band's edge. They're given where they lie in the gap and both charges keep the carrier on the defect, and don't show that it glows. A width is at half height, for a Gaussian. It takes one vibration along the line for all those in the cell, and so is narrower than they would give wherever soft and stiff ones both take part. A cross-section is for direct capture by many phonons alone, into one final structure, and is the coefficient over √(3kT/m), with the density-of-states mass. It leaves out capture through excited or hydrogen-like states, other vibrations, Auger capture and light, so a real one can be far larger. The carrier is taken to be in its band, though many oxides trap holes by themselves. A host's atom between the sites, with an empty site beside it, has sometimes just swung aside by about 1 Å, with its bonds whole. A small v is a vacancy.", "notes_with_values_in_HSE06_unless_they_name_another_method": ["Some of these results are doubtful; see the notes after them."], "band_gap_eV": {"HSE06": 8.11, "DD-r²SCAN": 10.15, "HISS": 9.45, "r²SCAN": 7.15}, "level_above_valence_band_eV": {"HSE06": 0.09, "DD-r²SCAN": 1.1, "HISS": 0.55, "r²SCAN": -0.47}, "distance_between_the_minima_u½Å": {"HSE06": 2.03, "DD-r²SCAN": 2.28, "HISS": 2.25, "r²SCAN": 1.24}, "longest_move_of_an_atom_Å": {"HSE06": 0.19, "DD-r²SCAN": 0.21, "HISS": 0.21, "r²SCAN": 0.07}, "part_of_each_relaxation_energy_from_ions_beyond_the_cell_eV": 0.39, "states": [{"charge": 3, "net_spin_μB": 2, "structure_in_HSE06": "One La lies 0.61 Å from a 6-fold site of Al, with 10 O at 2.12 to 3.03 Å. One Zr lies on a 6-fold site of Al, with 6 O at 1.99 to 2.12 Å. Those two atoms are 3.30 Å apart.", "relaxation_is_a_rough_one_from_an_extended_curve_in": "HSE06 and r²SCAN", "relaxation_energy_eV": {"HSE06": 1.31, "DD-r²SCAN": 1.42, "HISS": 1.37, "r²SCAN": 0.55}, "phonon_energy_meV": {"HSE06": 44, "DD-r²SCAN": 47, "HISS": 47, "r²SCAN": 30}, "Huang_Rhys_factor": {"HSE06": 25.0, "DD-r²SCAN": 25.0, "HISS": 25.0, "r²SCAN": 9.0}}, {"charge": 2, "net_spin_μB": 1, "structure_in_HSE06": "One La lies 0.62 Å from a 6-fold site of Al, with 11 O at 2.13 to 3.07 Å. One Zr lies on a 6-fold site of Al, with 6 O at 2.00 to 2.10 Å. Those two atoms are 3.29 Å apart.", "relaxation_energy_eV": {"HSE06": 1.5, "DD-r²SCAN": 1.92, "HISS": 1.91, "r²SCAN": 0.61}, "phonon_energy_meV": {"HSE06": 53, "DD-r²SCAN": 54, "HISS": 54, "r²SCAN": 38}, "Huang_Rhys_factor": {"HSE06": 24.0, "DD-r²SCAN": 32.0, "HISS": 32.0, "r²SCAN": 9.4}}], "electron_capture": {"reaction": "La_Al–Zr_Al(+3) + e⁻ → La_Al–Zr_Al(+2)", "centre": "attractive", "energy_released_eV": {"HSE06": 8.02, "DD-r²SCAN": 9.05, "HISS": 8.89, "r²SCAN": 7.62}, "barrier_rests_on_an_extended_curve_in": "HSE06, DD-r²SCAN, HISS and r²SCAN", "barrier_on_the_curves_eV": {"HSE06": "over 2.5", "DD-r²SCAN": "over 2.5", "HISS": "over 2.5", "r²SCAN": "over 2.5"}, "Marcus's_barrier_eV": {"HSE06": "over 2.5", "DD-r²SCAN": "over 2.5", "HISS": "over 2.5", "r²SCAN": "over 2.5"}, "emitted_light_eV": {"HSE06": 6.52, "DD-r²SCAN": 7.13, "HISS": 6.98, "r²SCAN": 7.01}, "its_width_at_0_K_eV": {"DD-r²SCAN": 0.79, "HISS": 0.79}, "doubts_on_the_cross_section": "In HSE06 the capture releases over three times its relaxation energy, where one vibration gives far too little, and other routes usually take over. The coupling was taken at a minimum beyond the stretch over which the curves follow one orbital, so it may be another orbital's. An attractive centre often captures much faster through its hydrogen-like states.", "direct_multiphonon_cross_section_at_300_K_cm²": {"HSE06": "under 1e-24", "DD-r²SCAN": "under 1e-24", "HISS": "under 1e-24", "r²SCAN": "under 1e-24"}, "in_HSE06": {"coupling_eV_per_u½Å": 0.0091, "coupling_taken_at": "La_Al–Zr_Al(+3)", "Sommerfeld_factor_at_300_K": 30.0}}, "hole_capture": {"reaction": "La_Al–Zr_Al(+2) + h⁺ → La_Al–Zr_Al(+3)", "centre": "repulsive", "energy_released_eV": {"HSE06": 0.09, "DD-r²SCAN": 1.1, "HISS": 0.55, "r²SCAN": -0.47}, "barrier_rests_on_an_extended_curve_in": "HSE06, DD-r²SCAN and r²SCAN", "barrier_on_the_curves_eV": {"DD-r²SCAN": 0.05}, "Marcus's_barrier_eV": {"HSE06": 0.31, "DD-r²SCAN": 0.05, "HISS": 0.18, "r²SCAN": 0.48}, "absorbed_light_that_frees_the_carrier_eV": {"HSE06": 1.59, "DD-r²SCAN": 3.02, "HISS": 2.46, "r²SCAN": 0.14}, "doubts_on_the_cross_section": "The coupling was taken at a minimum beyond the stretch over which the curves follow one orbital, so it may be another orbital's. A point charge overstates the repulsion of so heavy or weakly screened a carrier.", "direct_multiphonon_cross_section_at_300_K_cm²": {"HSE06": "under 1e-24", "DD-r²SCAN": 1.4e-20, "HISS": 8.5e-23}, "in_HSE06": {"coupling_eV_per_u½Å": 0.028, "coupling_taken_at": "La_Al–Zr_Al(+3)", "Sommerfeld_factor_at_300_K": 5.9e-06}}, "agreement_between_methods": {"the_level_lies": {"in the gap's lower half": "HSE06, DD-r²SCAN and HISS", "outside the gap": "r²SCAN"}, "the_lower_barrier_on_the_curves_is": {"the hole's": "HSE06, DD-r²SCAN, HISS and r²SCAN"}, "the_electron's_capture_is": {"inverted": "HSE06, DD-r²SCAN, HISS and r²SCAN"}, "the_hole's_capture_is": {"not inverted": "HSE06, DD-r²SCAN, HISS and r²SCAN"}, "range_of_λ_among_the_hybrids_as_percent_of_its_mean": 17}, "atoms_in_HSE06": {"orbital_that_takes_the_carrier": "By Löwdin's projections at x = 0.5 and one k-point, which can make like atoms differ, it has 40% on O13 (mostly p), 28% on O8 (mostly p) and 6% on La1 (mostly d), and 12% on the half of the atoms that is furthest from the defect.", "bonds_and_near_distances_that_change_most_Å_from_+3_to_+2": ["O13–Al1 2.271 → 2.001", "O8–O13 2.12 → 2.31", "Al3–O13 1.939 → 1.804", "Al1–O10 1.802 → 1.905", "Al2–O15 1.877 → 1.968", "O8–La1 2.218 → 2.128", "O11–La1 3.143 → 3.062"], "columns": "atom | place at x = 0, in Å from the defect's middle | move to x = 1, in Å | moments at x = 0 and 1, in μB | Bader charges likewise", "nearest_atoms": ["La1 | 0.03 0.03 1.65 | -0.08 0.02 0.01 | 0.07 0.04 | 2.14 2.12", "Zr1 | -0.03 -0.03 -1.65 | 0.01 -0.01 0.02 | 0.00 0.00 | 2.73 2.73", "O1 | -0.83 -1.65 -2.48 | 0.01 0.00 -0.01 | 0.00 0.00 | -1.59 -1.60", "O2 | -1.01 1.49 -2.49 | 0.00 -0.01 0.00 | 0.00 0.00 | -1.59 -1.60", "O3 | 1.79 0.09 -2.49 | 0.00 0.00 0.00 | 0.00 0.00 | -1.60 -1.60", "O4 | -1.60 0.00 -0.26 | -0.02 -0.01 -0.02 | 0.01 0.00 | -1.57 -1.57", "O5 | 0.78 -1.40 -0.27 | 0.00 0.00 0.00 | 0.01 0.01 | -1.57 -1.57", "O6 | 0.80 1.36 -0.28 | -0.01 0.02 -0.01 | 0.00 0.00 | -1.58 -1.58", "O7 | -1.13 -1.74 1.90 | -0.01 -0.03 0.00 | 0.01 0.01 | -1.61 -1.61", "O8 | 2.21 -0.23 1.95 | -0.15 0.10 -0.04 | 0.28 0.01 | -1.41 -1.61", "O9 | -0.94 2.00 1.94 | -0.02 0.04 0.01 | 0.32 0.34 | -1.38 -1.36", "O10 | 0.66 -1.46 3.97 | 0.04 -0.01 -0.02 | 0.00 0.00 | -1.71 -1.71", "O11 | -3.10 -0.12 1.90 | 0.01 0.00 0.00 | 0.00 0.00 | -1.71 -1.71", "Al1 | 2.36 -1.45 3.36 | 0.10 0.04 -0.14 | 0.01 0.00 | 2.58 2.59", "O12 | -0.78 4.09 1.76 | -0.01 0.02 0.00 | 0.51 0.48 | -1.26 -1.28", "O13 | 3.95 -1.43 1.74 | -0.02 -0.05 0.12 | 0.54 0.00 | -1.23 -1.72", "O14 | -3.24 -2.70 1.86 | -0.01 -0.01 0.00 | 0.00 0.00 | -1.71 -1.72", "Al2 | 4.81 0.05 0.97 | -0.04 -0.09 0.07 | 0.01 0.00 | 2.59 2.59", "Al3 | 4.79 -2.83 2.79 | 0.00 0.02 -0.06 | 0.01 0.00 | 2.59 2.59", "O15 | 5.49 1.26 -0.29 | 0.00 -0.03 0.02 | 0.00 0.00 | -1.72 -1.72"]}, "curves_in_HSE06": {"columns": "x | Q in u½Å | the cell's energy in eV above its own minimum, of La_Al–Zr_Al(+3) | of La_Al–Zr_Al(+2). Brackets mark a point that the curve leaves out, as one charge's electrons are changing their state there or before it, and a dash one that wasn't obtained.", "points": ["-1.60 | -3.24 | 2.599 | –", "-1.18 | -2.39 | 1.402 | –", "-0.78 | -1.58 | 0.607 | –", "-0.40 | -0.81 | 0.154 | (1.438)", "0.00 | 0.00 | 0.000 | (1.102)", "0.25 | 0.51 | 0.057 | 0.713", "0.50 | 1.01 | 0.214 | 0.330", "0.75 | 1.52 | (0.420) | 0.085", "1.00 | 2.03 | (0.584) | 0.000", "1.32 | 2.69 | (0.802) | 0.151", "1.64 | 3.33 | (1.263) | 0.615", "1.95 | 3.96 | (2.053) | 1.418", "2.26 | 4.59 | – | 2.623"]}, "host_crystal": {"primitive_cell_Å": ["-4.7596 0.0000 0.0000", "2.3798 -4.1219 0.0000", "-2.3798 1.3740 4.3321"], "supercell_matrix": [[-2, -3, -1], [0, 2, -1], [3, 0, -1]], "nearest_image_Å": 12.7, "means_over_directions_in_r²SCAN": {"optical_permittivity": 3.1, "static_permittivity": 10.1, "mean_longitudinal_optical_phonon_meV": 108}, "masses_of_one_band_and_valley_in_HSE06": {"electron": {"density_of_states": 0.38, "harmonic_mean": 0.38}, "hole": {"density_of_states": 2.1, "harmonic_mean": 0.9}}}, "notes_on_the_results": {"notes_with_values_in_HSE06_unless_they_name_another_method": ["In the search for starts this pair at +3 lay above its separated parts at every Fermi level, so there it isn't bound, and would last only while they can't move.", "In HSE06, DD-r²SCAN, HISS and r²SCAN the carrier changes its orbital on the defect between the minima. The curves keep to one orbital, so barriers beyond that change are less sure.", "In r²SCAN the level lies outside the gap, so one of the two charges would give up its carrier to a band."]}, "run_times": ["HSE06 relaxation and search for lower electronic states in our DFT code, 3 runs (190 atoms): 27 to 45 s each on one H100.", "HSE06 in our DFT code: both charges' relaxations, the points of both curves, and the searches for lower electronic states (190 atoms): 220 s on one H100.", "HSE06 relaxation of the perfect supercell, and band edges in the primitive cell, in our DFT code (190 atoms): 22 s on one H200.", "HSE06 electron–phonon couplings with the band edges in our DFT code (190 atoms): 146 s on one H100.", "DD-r²SCAN in our DFT code: both charges' relaxations, the points of both curves, and the searches for lower electronic states (190 atoms): 297 s on one H100.", "DD-r²SCAN relaxation of the perfect supercell, and band edges in the primitive cell, in our DFT code (190 atoms): 14 s on one H200.", "HISS in our DFT code: both charges' relaxations, the points of both curves, and the searches for lower electronic states (190 atoms): 274 s on one H100.", "HISS relaxation of the perfect supercell, and band edges in the primitive cell, in our DFT code (190 atoms): 28 s on one H200.", "r²SCAN in our DFT code: both charges' relaxations, the points of both curves, and the searches for lower electronic states (190 atoms): 1,051 s on 32 vCPUs (Intel Xeon 6975P-C).", "r²SCAN relaxation of the perfect supercell, and band edges in the primitive cell, in our DFT code (190 atoms): 12 s on 32 vCPUs (AMD EPYC)."]}